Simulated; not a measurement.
{"formula": "CaAl2S4", "space_group": "Pnma", "property": "elastic stiffness", "method": {"name": "r²SCAN, from the stresses under strains of about 1% with the atoms relaxed, at 0 K", "program": "dft", "known_error": "In our tests of r²SCAN on semiconductors and insulators without moments, the bulk modulus was typically 6% from the measured one (167 crystals), and the shear modulus 4%, mostly too high (57)."}, "notes": ["The constants are the independent ones, in Voigt's notation, with x along a and y in the plane of a and b.", "The first three moduli are a polycrystal's, as Hill's means of Reuss's and Voigt's bounds, and they give the sound speeds and the Debye temperature. The hydrostatic bulk modulus is a single crystal's, in the limit of zero pressure. The minimum conductivity is Cahill's estimate of what vibrations alone would carry in the same solid fully disordered, at high temperature, and isn't the crystal's.", "An elastically stable crystal can still have unstable vibrations.", "The remaining notes are on the crystal's structure and ground state.", "The gap in r²SCAN is typically 20 to 30% too narrow, by our tests."], "caution": "The crystal's structure or ground state is in some doubt; see the notes after the results.", "values": {"bulk_modulus_GPa": 61.7, "shear_modulus_GPa": 29.2, "young_modulus_GPa": 75.7, "poisson_ratio": 0.3, "elastically_stable": true, "elastic_constants_GPa": {"C11": 90.3, "C12": 41.9, "C13": 41.8, "C22": 93.5, "C23": 34.4, "C33": 144, "C44": 27.7, "C55": 27.1, "C66": 25.3}, "density_g_per_cm3": 2.45, "hydrostatic_bulk_modulus_GPa": 60.7, "bulk_modulus_bounds_GPa": [60.7, 62.7], "shear_modulus_bounds_GPa": [28.5, 30.0], "universal_anisotropy_index": 0.3, "bulk_over_shear_modulus": 2.11, "young_moduli_along_x_y_z_GPa": [66.2, 72.3, 122], "linear_compressibilities_along_x_y_z_per_TPa": [6.42, 6.52, 3.53], "longitudinal_sound_speed_km_per_s": 6.41, "transverse_sound_speed_km_per_s": 3.46, "mean_sound_speed_km_per_s": 3.86, "debye_temperature_K": 413, "minimum_lattice_thermal_conductivity_W_per_m_K": 0.96}, "structure": {"cell": {"a": 13.52, "b": 7.402, "c": 6.031}, "sites": [["Ca", "4c", 0.2368, 0.25, 0.4981], ["Al", "4a", 0, 0, 0], ["Al", "4c", 0.4261, 0.25, 0.0925], ["S", "4c", 0.0702, 0.25, 0.2132], ["S", "4c", 0.4217, 0.25, 0.7218], ["S", "8d", 0.142, 0.508, 0.7565]], "relaxed_in": "r²SCAN", "starting_structure": "a guess, made by putting other elements into another crystal's structure, and relaxing or resizing it with learned potentials"}, "ground_state": {"method": "r²SCAN", "program": "dft", "energy_above_hull_meV_per_atom": 29, "magnetic_order": "none"}, "notes_on_the_results": {"notes": ["The remaining notes are on the crystal's structure and ground state.", "The crystal lies 29 meV per atom above another structure of this formula, one from the Materials Project in space group Fddd."]}, "run_times": {"this_property": ["r²SCAN relaxation in a fixed cell for the elastic constants, 7 runs (28 atoms, 36 k-points): from 9 s (1 step) to 87 s (5 steps) on 16 vCPUs, summing to 3.3 min."]}}